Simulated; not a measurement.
{"formula": "LaNi5", "space_group": "P6/mmm", "property": "pair of antisites", "of": {"defect": "La and Ni on each other's sites", "charge": 0}, "method": {"name": "r²SCAN supercell, relaxed in a fixed cell", "program": "dft", "known_error": "It wasn't checked against measurement; in our tests larger cells changed it by up to 0.52 eV, and may change it by more where the two atoms aren't neighbours or leave their sites."}, "notes": ["Those differ slightly, which adds to the error of any difference between the runs, and can by itself fail a check.", "Two nearby atoms of unlike elements, from among La and Ni, were exchanged in a ferromagnetic supercell of 48 atoms that repeats every 9.3 Å, and all atoms were relaxed in the fixed cell.", "An element's sites are numbered in the order in which the structure lists them.", "The remaining notes are on the crystal's structure and ground state.", "r²SCAN can give a metal moments that are too large, or that the real one lacks, and can choose the wrong order."], "structure": {"cell": {"a": 4.96, "c": 3.938}, "sites": [["La", "1a", 0, 0, 0], ["Ni", "2c", "1/3", "2/3", 0], ["Ni", "3g", 0.5, 0, 0.5]], "relaxed_in": "r²SCAN", "starting_structure": "a measured one from the Crystallography Open Database"}, "values": {"energy_to_exchange_two_nearby_atoms_eV": 4.49}, "ground_state": {"method": "r²SCAN", "program": "dft", "energy_above_hull_meV_per_atom": 0, "magnetic_order": "ferromagnetic"}, "notes_on_the_results": {"notes": ["The cheapest pair that stays exchanged is La–Ni1 (4.87 Å), whose exchange takes 4.49 eV.", "The mean distance to the atoms that were nearest to each site goes from 3.07 to 3.02 Å with Ni on La's site (18 Ni, which end at 2.54 to 3.79 Å) and from 2.43 to 2.61 Å with La on Ni1's site (6 Ni, which end at 2.54 to 2.69 Å). Those atoms are each site's nearest before the swap, and needn't be so afterwards. The distances that shorten by 0.4 Å or more, to under 3.6 Å, are 1 La–Ni from 3.94 to 3.16 Å, 2 Ni–Ni from 2.86 to 2.45 Å and 6 Ni–Ni from 3.17 to 2.68 Å. One Ni atom moves by 0.8 Å.", "The exchanged atoms' moments: Ni +0.8 μB, against +0.4 on its own site. Each is counted in a sphere whose size follows the atom's shortest bond, so part of a change can come from that. It changes the crystal's net moment by +0.68 μB.", "One Ni lies 4.9 Å away, about as far as the supercell reaches, yet its bond to one Ni, which is 4.7 Å from the defect, goes from 2.43 to 2.55 Å. So the distortion may be that of the defect and its copies together, and a lone one's may differ. A learned potential (PET-OMat) gave DFT its first guess. It also pushed the atoms around this pair to look for other minima, and the lowest that it reached in that way led DFT to the same energy as another starting structure. La–Ni2 (3.17 Å), La–Ni1 (2.86 Å) and La–Ni2 (4.73 Å) don't count, since on relaxing one of the two atoms goes back to its own site, or to another site of its element, or a like atom takes the site that it left. But the exchange of La–Ni2 (3.17 Å) then leaves another defect, with an atom of Ni 2.4 Å from the nearest Ni site. That takes only about 2.9 eV, on the relaxation's k-points and with no further check, so the crystal may disorder more easily than its swap suggests."]}, "run_times": {"this_property": ["The learned potential PET-OMat, relaxations of a supercell with an antisite pair, 2 runs (48 atoms, 2 defect positions): 22 to 45 s each on 16 vCPUs (AMD EPYC).", "r²SCAN relaxation in a fixed cell, 6 runs (48 atoms, 3×3×3 k-mesh, spin-polarised): from 2.2 min (5 steps) to 8.7 min (17 steps) on 16 vCPUs (AMD EPYC), summing to 29 min.", "r²SCAN single point, 9 runs (48 atoms, spin-polarised): from 58 s (3×3×3 k-mesh) to 10 min (240 k-points) on 16 vCPUs (AMD EPYC), summing to 24 min.", "r²SCAN single point (6 atoms, 1,920 k-points, spin-polarised): 11 min on 4 vCPUs (Intel Xeon 6975P-C).", "r²SCAN single point (6 atoms, 216 k-points, spin-polarised): 13 s on 4 vCPUs (Intel Xeon Platinum 8488C).", "Together these used 15 vCPU-hours.", "Its runs, timed or not, include those on the perfect crystal."]}}